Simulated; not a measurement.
{"formula": "Mn2Ru3Al", "space_group": "Cmmm", "property": "relaxed structure and formation energy", "method": {"name": "r²SCAN", "program": "dft", "known_error": "On magnetic metals in our tests, it missed measured formation enthalpies by 0.08 eV per atom and volumes by 2% on average. Its competing phases and elements may have used any of our builds. Put on one zero, their energies agreed within 0.13 meV per atom in nine of ten, but about one magnetic run in fifty ended in another state."}, "notes": ["A learned potential took the relaxation's first steps, and DFT finished it. No distortion of lower symmetry was looked for, except any that an order of spins or orbitals brings, so the crystal may be unstable against one.", "The hull is built from a list of measured and predicted phases of these elements, in the same method. Most of those were relaxed by a learned potential and then loosely by DFT, which in a few left the potential's cell as it was.", "In our tests the cohesive energies of 22 transition metals missed by 0.4 eV per atom on average, and a compound carries its elements' errors in proportion.", "The states at the Fermi level are averaged over about 0.1 eV.", "A label such as Ru1 counts that element's sites, in the structure's order.", "The formation energy is relative to antiferromagnetic δ-Mn (lower in r²SCAN than its usual form), hcp Ru and fcc Al.", "Our list of phases has no other structure of this formula, so none was compared.", "r²SCAN can give a metal moments that are too large, or that the real one lacks, and can choose the wrong order.", "r²SCAN's large moments on Mn made several metals' volumes over 5% too large in our tests."], "structure": {"cell": {"a": 4.211, "b": 12.619, "c": 3.004}, "sites": [["Mn", "4i", 0, 0.3327, 0], ["Ru", "2c", 0.5, 0, 0.5], ["Ru", "4j", 0, 0.1671, 0.5], ["Al", "2a", 0, 0, 0]], "relaxed_in": "r²SCAN", "before_relaxation": {"source": "a calculated one from the Alexandria database", "space_group": "Cmmm", "cell": {"a": 4.238, "b": 12.684, "c": 3.002}, "sites": [["Mn", "4i", 0, 0.334, 0], ["Ru", "2c", 0.5, 0, 0.5], ["Ru", "4j", 0, 0.1684, 0.5], ["Al", "2a", 0, 0, 0]]}}, "values": {"formation_energy_eV_per_atom": -0.342, "energy_above_hull_meV_per_atom": 23, "cohesive_energy_eV_per_atom": 5.17, "band_gap_eV": 0.0, "states_at_fermi_level_per_eV_per_atom": 0.64, "unenhanced_sommerfeld_coefficient_mJ_per_K2_per_mol_of_atoms": 1.51, "density_g_per_cm3": 9.15, "volume_Å3_per_atom": 13.31, "magnetic_order": "antiferromagnetic", "kind_of_order_is_decided_in_this_method": true, "net_moment_μB_per_formula_unit": 0.0, "dimensions_of_bonding": 3, "is_polar": false, "nearest_neighbours_Å": {"Mn–Ru": 2.57, "Ru–Al": 2.59}, "neighbours": {"Mn": "8 Ru (2 at 2.57 and 6 at 2.59 Å), 4 Mn (2 at 2.97 and 2 at 3.00 Å) and 2 Al at 2.98 Å", "Ru1": "4 Al at 2.59 Å, 4 Mn at 2.59 Å and 6 Ru (4 at 2.98 and 2 at 3.00 Å)", "Ru2": "6 Mn (2 at 2.57 and 4 at 2.59 Å), 2 Al at 2.59 Å and 6 Ru (2 at 2.97, 2 at 2.98 and 2 at 3.00 Å)", "Al": "8 Ru at 2.59 Å, 4 Mn at 2.98 Å and 2 Al at 3.00 Å"}, "lowest_mixture_of_other_formulas": [{"formula": "Ru2MnAl", "space_group": "Fm-3m", "share_of_atoms": 0.667, "formation_energy_eV_per_atom": -0.486, "structure_is_from": "the Materials Project"}, {"formula": "MnRu", "space_group": "Pm-3m", "share_of_atoms": 0.333, "formation_energy_eV_per_atom": -0.122, "structure_is_by_analogy": true}], "energy_above_that_mixture_meV_per_atom": 23}, "run_times": {"relaxation_and_ground_state": ["The learned potential PET-OMat, first guess at the structure, which DFT may not use (6 atoms): 11 s on 4 vCPUs (AMD EPYC).", "r²SCAN single point, 2 runs (6 atoms, spin-polarised): 13 s (120 k-points) and 32 s (560 k-points, light settings) on 4 vCPUs (AMD EPYC).", "r²SCAN relaxation, 3 runs (spin-polarised): from 11 s (6 atoms, 486 k-points, 6 steps) to 39 s (12 atoms, 245 k-points, 8 steps) on 16 vCPUs (AMD EPYC), summing to 67 s.", "r²SCAN single point, 6 runs (6 atoms, spin-polarised): from 12 s (756 k-points, light settings) to 28 s (1,080 k-points) on 4 vCPUs (AMD EPYC), summing to 1.7 min.", "r²SCAN single point, 11 runs (12 atoms, spin-polarised): from 8 s (280 k-points, light settings) to 15 s (378 k-points, light settings) on 16 vCPUs (AMD EPYC), summing to 2.1 min.", "r²SCAN single point with band energies (12 atoms, 540 k-points, bands at 267 k-points, spin-polarised): 34 s on 16 vCPUs (AMD EPYC).", "Together these used 71 vCPU-minutes."]}}